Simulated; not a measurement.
{"material": "amorphous SiO₂/largely crystalline HfO₂ with an oxide layer of Sm, at 3.6×10¹⁴ cations/cm²", "family": "thinner and thicker dipole layers between amorphous silica and largely crystalline hafnia", "design": {"dopant": "Sm", "codopant": null, "share": 50, "cations": 4}, "added_cations_1e14_per_cm2": {"Sm": 3.63}, "method": "Learned potentials made this structure. NEP89 quenched the two films, and PET-MAD relaxed them, and then, with every mass set to 25 u, melted the middle of the stack at 5000 K, held it at 3200 K for 4.5 ps, cooled it to 1400 K in 9 ps and then to 100 K, and relaxed it. r²SCAN in our DFT code at 500 eV (PAW, Γ point, dipole correction) then relaxed it for up to 12 steps, towards 0.12 eV/Å. Atoms tagged 0 stayed where the potentials put them, and those tagged 2 moved as one body. The undoped stacks' and crystalline oxides' values were calculated beforehand in our DFT code, with the same PAW files. A threshold shift is the vacuum step of a blank, which is the same stack with a layer of HfO₂, less this stack's. The learned potential is poor for open 4f shells, so it melted Y in place of Sm, and only the DFT relaxation tells the two apart. There Sm is trivalent, with its 4f electrons held in the core, so their levels are left out of the gap. The blank's layer has as many cations as this one. What HSE06 adds to the blank is taken from a blank with eight. No cell was tested for whether bonds still join the silica to the hafnia.", "check_against_measurements": "At this dose the method failed its check. With La, Al and Y, mean shifts from the blank were 0.165 V off, where predicting no shift gives 0.166, though the three came out in the measured order. From the stack with no layer, which wasn't the check's zero, they were 0.05 V off. The measured values were interpolated or scaled from other doses, and the other elements and quantities are unchecked at this one. No measured shift was compared for Sm.", "limits": "There is no silicon channel, gate metal or fixed charge, and the layer was put at the interface by hand. The potentials have no explicit long-range electrostatics. PET-MAD's energies favour large dipoles more than r²SCAN's do, so it probably exaggerates differences between layers. The slab's free faces can set its gap. The melt's height is fixed by an assumed volume for each oxide, which the added thickness mostly repeats.", "note": "This is one small glass. Its step scatters from glass to glass by 0.6 to 1.2 V, depending on the layer, so only the mean of many is a prediction. A state's shares are as our DFT code divides it among the atoms, and another division would give other shares.", "caution": "Some of these results are doubtful; see the notes after them.", "zero_of_the_shifts": "The blank only adds HfO₂ to HfO₂, which should shift nothing, yet its vacuum step lies 0.21 ± 0.05 V from that of the stack with no layer, for an unknown cause. So the zero of these shifts is unsure by about that much, and those from the blank were mostly more negative than the measured ones.", "threshold_shift_of_all_cells_V": {"mean": -0.344, "standard_error": 0.074, "cells": 128, "mean_from_the_stack_with_no_layer": -0.13}, "r2SCAN": {"vacuum_step_hafnia_less_silica_eV": -1.024, "slab_gap_eV": 4.2, "highest_filled_state_shares": {"O": 0.95, "Si": 0.03, "Hf": 0.01, "Sm": 0.01}, "lowest_empty_state_shares": {"O": 0.4, "Si": 0.0, "Hf": 0.6, "Sm": 0.0}, "threshold_shift_V": -0.637, "largest_force_left_eV_per_angstrom": 0.101, "dopants": {"Sm": {"effective_coordination_number": 5.31, "oxygen_bond_angstrom": 2.344, "share_of_its_oxygens_on_Si": 0.65, "share_of_its_oxygens_on_Hf": 0.6}}, "Si_O_Si_bridges": 39, "oxygens_on_one_Si": 19, "O_O_bonds": 0}, "structure_from_the_learned_potentials": {"cell_angstrom": [10.5, 10.5, 28.0], "elements": "O Si O O O O Si O O O Si O O O Si O O Si O Si O Si O O O Si O Si Si O Si Si O O O O Si O O O O O Si O O O O O Si Si Si Si O O O O O O O O Si O O Si Si Si O O Si O Si O O Hf O Hf Hf Hf Hf O Hf O Hf Hf O O Hf O Hf O Hf O Hf O O Hf O O O Hf O Hf O O O O O O O O O O Hf O O O O O O O O O O O Hf Hf Hf O Hf O O Hf O O O O Hf O Hf O Hf O O O O O O O O Sm O Sm Sm Sm", "tags": "0101000010011010010001010111010000100011110111101101010110111110100100111122112212211212121122221111122122211221212221111222122111121211122221211111111111", "positions_angstrom": [[2.121, 7.28, 5.373], [6.885, 8.371, 10.044], [10.264, 1.556, 8.108], [3.732, 5.828, 13.498], [2.691, 8.242, 7.862], [8.355, 8.876, 6.927], [4.831, 10.38, 6.257], [0.05, 10.174, 6.147], [2.419, 1.993, 14.824], [6.27, 8.581, 8.495], [0.687, 0.964, 6.884], [0.551, 0.307, 14.973], [1.327, 2.638, 10.193], [10.127, 7.461, 5.744], [1.847, 0.721, 14.027], [0.096, 8.623, 8.16], [5.405, 4.219, 6.523], [4.844, 5.977, 10.233], [1.073, 3.748, 7.713], [0.381, 2.865, 8.867], [3.674, 9.359, 5.678], [8.798, 3.184, 11.071], [3.021, 3.514, 5.85], [8.448, 7.719, 10.289], [0.8, 4.905, 5.389], [6.409, 8.523, 18.63], [8.778, 0.026, 12.634], [5.055, 4.983, 12.985], [0.868, 6.426, 5.957], [5.142, 4.861, 11.362], [1.425, 3.586, 6.137], [3.498, 0.993, 8.479], [4.831, 1.484, 5.782], [4.603, 10.494, 7.849], [6.943, 9.823, 10.765], [6.742, 6.724, 6.766], [9.913, 8.779, 6.698], [4.023, 2.496, 8.081], [3.181, 0.524, 9.987], [1.57, 7.95, 10.005], [6.29, 0.657, 12.947], [4.773, 3.624, 13.778], [6.857, 8.356, 7.009], [3.17, 6.03, 10.3], [2.636, 7.753, 12.199], [9.517, 3.469, 9.623], [8.063, 4.525, 11.641], [1.055, 6.288, 7.575], [1.966, 6.782, 11.111], [7.962, 5.469, 12.958], [1.317, 7.613, 8.465], [9.641, 7.456, 11.454], [0.813, 2.128, 5.734], [0.383, 6.261, 11.242], [2.126, 0.716, 7.627], [10.025, 2.97, 12.17], [2.013, 3.734, 12.631], [6.137, 9.443, 6.013], [7.8, 1.907, 11.065], [1.358, 1.206, 12.477], [6.044, 10.208, 14.257], [8.549, 4.869, 14.324], [6.423, 5.796, 13.38], [5.452, 5.758, 7.136], [7.479, 0.472, 11.847], [3.242, 7.932, 6.345], [4.287, 6.706, 6.529], [5.187, 8.937, 13.79], [4.372, 2.923, 6.538], [5.309, 5.519, 8.743], [1.113, 2.726, 11.817], [8.726, 6.902, 12.709], [2.668, 1.623, 17.834], [3.562, 7.832, 14.125], [2.564, 3.411, 20.606], [4.314, 4.825, 21.092], [2.891, 3.952, 14.491], [9.53, 3.61, 18.444], [4.314, 10.072, 21.105], [6.068, 5.937, 20.812], [4.492, 6.015, 17.242], [9.563, 3.407, 20.61], [0.814, 4.823, 21.092], [2.411, 8.495, 18.503], [3.282, 4.269, 16.56], [2.564, 0.685, 20.809], [9.402, 8.758, 18.451], [4.313, 8.698, 22.577], [0.9, 0.562, 17.093], [7.81, 3.45, 22.565], [4.318, 0.307, 17.255], [5.335, 0.562, 15.463], [9.565, 2.156, 22.194], [2.563, 8.659, 20.622], [4.311, 3.453, 22.563], [0.815, 10.071, 21.105], [2.683, 9.937, 13.582], [9.466, 4.84, 16.834], [7.637, 9.754, 19.087], [0.776, 6.506, 16.233], [8.032, 2.237, 18.211], [7.816, 4.823, 21.095], [0.814, 6.257, 22.623], [7.731, 7.589, 18.041], [4.315, 1.014, 22.622], [6.061, 3.413, 20.608], [6.062, 8.66, 20.622], [0.891, 4.434, 18.938], [7.884, 4.682, 19.045], [0.815, 1.013, 22.624], [0.817, 3.452, 22.562], [5.961, 9.558, 17.408], [2.564, 7.404, 22.201], [5.611, 1.779, 17.718], [7.82, 6.257, 22.625], [9.564, 0.68, 20.814], [6.066, 0.685, 20.811], [0.439, 7.576, 18.074], [0.21, 2.432, 17.162], [4.676, 7.051, 15.651], [0.817, 9.968, 18.906], [9.566, 5.935, 20.807], [9.562, 8.656, 20.62], [4.314, 6.258, 22.621], [6.314, 3.485, 18.474], [7.813, 10.07, 21.107], [6.065, 2.161, 22.192], [9.563, 7.439, 15.666], [2.59, 3.536, 18.317], [6.194, 4.833, 16.985], [2.529, 9.723, 16.851], [2.565, 2.162, 22.191], [3.989, 9.838, 19.013], [2.563, 5.937, 20.807], [10.474, 8.708, 12.032], [8.21, 1.976, 15.512], [7.44, 0.753, 16.747], [7.815, 1.012, 22.627], [9.566, 7.403, 22.201], [0.814, 8.698, 22.577], [6.066, 7.406, 22.203], [4.346, 4.414, 18.94], [7.81, 8.697, 22.579], [2.614, 6.699, 17.619], [5.192, 7.389, 18.536], [1.098, 4.812, 15.125], [9.417, 10.256, 17.082], [7.471, 9.794, 15.02], [5.725, 7.323, 10.624], [9.829, 3.307, 15.099], [1.804, 7.641, 15.067], [9.479, 9.267, 14.18], [2.044, 9.801, 11.367], [7.846, 6.124, 16.188]]}, "structure_after_r2SCAN": {"cell_angstrom": [10.5, 10.5, 28.0], "elements": "O Si O O O O Si O O O Si O O O Si O O Si O Si O Si O O O Si O Si Si O Si Si O O O O Si O O O O O Si O O O O O Si Si Si Si O O O O O O O O Si O O Si Si Si O O Si O Si O O Hf O Hf Hf Hf Hf O Hf O Hf Hf O O Hf O Hf O Hf O Hf O O Hf O O O Hf O Hf O O O O O O O O O O Hf O O O O O O O O O O O Hf Hf Hf O Hf O O Hf O O O O Hf O Hf O Hf O O O O O O O O Sm O Sm Sm Sm", "tags": "0101000010011010010001010111010000100011110111101101010110111110100100111122112212211212121122221111122122211221212221111222122111121211122221211111111111", "positions_angstrom": [[2.121, 7.28, 5.373], [6.903, 8.319, 10.017], [10.264, 1.556, 8.108], [3.727, 5.805, 13.455], [2.691, 8.242, 7.862], [8.355, 8.876, 6.927], [4.831, 10.38, 6.257], [0.05, 10.174, 6.147], [2.576, 1.946, 14.708], [6.27, 8.581, 8.495], [0.687, 0.964, 6.884], [0.507, 0.486, 14.854], [1.337, 2.622, 10.16], [10.127, 7.461, 5.744], [1.858, 0.74, 13.957], [0.096, 8.623, 8.16], [5.405, 4.219, 6.523], [4.846, 5.965, 10.232], [1.073, 3.748, 7.713], [0.381, 2.865, 8.867], [3.674, 9.359, 5.678], [8.78, 3.168, 10.998], [3.021, 3.514, 5.85], [8.427, 7.581, 10.208], [0.8, 4.905, 5.389], [6.238, 8.446, 18.481], [8.863, 0.144, 12.615], [5.072, 4.989, 12.976], [0.868, 6.426, 5.957], [5.193, 4.864, 11.358], [1.425, 3.586, 6.137], [3.498, 0.993, 8.479], [4.831, 1.484, 5.782], [4.603, 10.494, 7.849], [7.098, 9.76, 10.716], [6.742, 6.724, 6.766], [9.913, 8.779, 6.698], [4.023, 2.496, 8.081], [3.221, 0.563, 9.988], [1.57, 7.853, 10.002], [6.284, 0.52, 12.811], [4.833, 3.628, 13.763], [6.857, 8.356, 7.009], [3.174, 5.966, 10.31], [2.553, 7.658, 12.211], [9.52, 3.487, 9.579], [8.027, 4.521, 11.513], [1.055, 6.288, 7.575], [1.938, 6.679, 11.107], [7.966, 5.427, 12.847], [1.317, 7.613, 8.465], [9.616, 7.386, 11.377], [0.813, 2.128, 5.734], [0.346, 6.18, 11.209], [2.126, 0.716, 7.627], [10.009, 2.955, 12.102], [1.988, 3.769, 12.558], [6.137, 9.443, 6.013], [7.795, 1.889, 10.99], [1.381, 1.236, 12.426], [5.979, 10.06, 14.099], [8.61, 4.782, 14.148], [6.46, 5.785, 13.391], [5.452, 5.758, 7.136], [7.542, 0.446, 11.791], [3.242, 7.932, 6.345], [4.287, 6.706, 6.529], [5.01, 8.861, 13.639], [4.372, 2.923, 6.538], [5.309, 5.519, 8.743], [1.109, 2.735, 11.767], [8.709, 6.878, 12.661], [2.621, 1.53, 17.641], [3.386, 7.789, 14.134], [2.502, 3.333, 20.352], [4.253, 4.747, 20.838], [2.907, 3.926, 14.414], [9.456, 3.572, 18.212], [4.252, 9.995, 20.851], [6.007, 5.859, 20.558], [4.4, 5.916, 17.124], [9.501, 3.33, 20.356], [0.752, 4.745, 20.838], [2.398, 8.38, 18.298], [3.283, 4.161, 16.431], [2.502, 0.607, 20.555], [9.26, 8.502, 18.034], [4.251, 8.621, 22.323], [0.866, 0.476, 16.986], [7.748, 3.372, 22.311], [4.246, 0.239, 17.026], [5.318, 0.471, 15.282], [9.503, 2.079, 21.94], [2.502, 8.581, 20.368], [4.249, 3.375, 22.309], [0.753, 9.993, 20.851], [2.552, 9.86, 13.576], [9.406, 4.8, 16.625], [7.606, 9.679, 18.794], [0.672, 6.334, 16.252], [7.972, 2.171, 17.992], [7.754, 4.745, 20.841], [0.752, 6.179, 22.369], [7.469, 7.414, 17.951], [4.253, 0.936, 22.368], [6.0, 3.335, 20.354], [6.0, 8.583, 20.368], [0.824, 4.418, 18.682], [7.794, 4.605, 18.8], [0.753, 0.935, 22.37], [0.755, 3.374, 22.309], [5.854, 9.443, 17.204], [2.503, 7.326, 21.947], [5.563, 1.661, 17.541], [7.758, 6.179, 22.372], [9.502, 0.602, 20.56], [6.004, 0.608, 20.558], [0.459, 7.455, 18.118], [0.194, 2.355, 17.057], [4.624, 7.0, 15.555], [0.797, 9.881, 18.683], [9.504, 5.857, 20.554], [9.501, 8.579, 20.366], [4.252, 6.18, 22.367], [6.244, 3.377, 18.259], [7.751, 9.993, 20.853], [6.003, 2.083, 21.938], [9.418, 7.518, 16.037], [2.495, 3.428, 18.138], [6.071, 4.734, 16.788], [2.479, 9.608, 16.612], [2.503, 2.084, 21.937], [3.939, 9.822, 18.796], [2.501, 5.86, 20.553], [10.4, 8.674, 11.911], [8.121, 1.798, 15.343], [7.371, 0.618, 16.639], [7.753, 0.934, 22.373], [9.504, 7.326, 21.947], [0.753, 8.621, 22.323], [6.004, 7.328, 21.949], [4.271, 4.334, 18.739], [7.748, 8.619, 22.325], [2.498, 6.559, 17.349], [4.884, 7.398, 18.402], [1.108, 4.704, 15.088], [9.384, 10.146, 16.82], [7.372, 9.548, 14.843], [5.705, 7.327, 10.614], [9.837, 3.069, 14.863], [1.508, 7.529, 14.938], [9.515, 9.242, 14.171], [2.024, 9.767, 11.307], [7.617, 6.086, 15.903]]}, "notes_on_the_results": {"known_limit": "Where our DFT code holds a lanthanide's 4f shell in the core, it uses pslibrary's PAW files with an added f projector. That projector was set by agreement with VASP, so a repeat in VASP isn't wholly independent. "}, "run_times": ["melt and quench of 2 cells with the learned potential PET-MAD, 64 runs (154 atoms): 2,962 to 6,970 s each on 4 vCPUs (AMD EPYC).", "r²SCAN relaxation in our DFT code, 128 runs (154 atoms): 125 to 928 s each on 16 vCPUs (AMD EPYC, Intel Xeon).", "HSE06 single point in our DFT code, 4 runs (154 atoms): 391 to 704 s each on 16 vCPUs (AMD EPYC, Intel Xeon)."]}